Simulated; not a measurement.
{"formula": "ScMgZrZn", "space_group": "P4mm", "property": "electric field gradients and quadrupole couplings", "method": {"name": "r²SCAN", "program": "dft", "known_error": "In our tests on 74 crystals, none a known magnet or with a U, 83 quadrupole couplings lay typically 10% from the measured ones, but small ones can be far off, and in four salts with nearly degenerate d orbitals Fe's Mössbauer splittings were mostly 1.6 to 3 times too large."}, "notes": ["The gradients are for atoms at rest. Vzz is the tensor's principal value of largest size. A coupling is the size of eQVzz/h, for the isotope's tabulated quadrupole moment Q (Stone, IAEA, INDC(NDS)-0833, 2021).", "The gradients are those of the magnetic state, whose order, uneven filling of the orbitals or slight distortion can give a site a gradient or an asymmetry that the structure's symmetry forbids. Where it makes a site's atoms differ, the largest is given. An NQR line leaves out the hyperfine field of that order, which would split it."], "caution": "Some of these results are doubtful; see the notes after them.", "structure": {"cell": {"a": 3.328, "c": 7.406}, "sites": [["Sc", "1a", 0, 0, 0], ["Mg", "1b", 0.5, 0.5, 0.2778], ["Zr", "1a", 0, 0, 0.5519], ["Zn", "1b", 0.5, 0.5, 0.7833]], "relaxed_in": "r²SCAN", "starting_structure": "a calculated one from the Alexandria database"}, "values": {"sites": {"Sc": {"Vzz_1e21_V_per_m2": -0.6, "asymmetry": 0.0, "Vzz_axis": "along c", "isotope": "45Sc", "quadrupole_coupling_size_MHz": 3.21, "highest_NQR_line_MHz": 0.688}, "Mg": {"Vzz_1e21_V_per_m2": 0.04, "asymmetry": 0.0, "isotope": "25Mg", "quadrupole_coupling_size_MHz": 0.194, "highest_NQR_line_MHz": 0.058}, "Zr": {"Vzz_1e21_V_per_m2": 1.8, "asymmetry": 0.0, "isotope": "91Zr", "quadrupole_coupling_size_MHz": 7.67, "highest_NQR_line_MHz": 2.3}, "Zn": {"Vzz_1e21_V_per_m2": -1.15, "asymmetry": 0.0, "isotope": "67Zn", "quadrupole_coupling_size_MHz": 3.4, "highest_NQR_line_MHz": 1.02}}}, "ground_state": {"method": "r²SCAN", "program": "dft", "energy_above_hull_meV_per_atom": 55, "magnetic_order": "ferromagnetic"}, "notes_on_the_results": {"notes": ["At Mg, Zr and Zn, a coarser mesh of k-points may change the gradient by up to a quarter, or by 0.04 × 10²¹ V/m² where it is small.", "The remaining notes are on the crystal's structure and ground state.", "DFT often gives a metal weak moments that the real one lacks, so this one's may not be real."]}, "run_times": {"this_property": ["r²SCAN single point with electric field gradients, 2 runs (4 atoms, spin-polarised): 41 s (4,624 k-points) and 90 s (12,500 k-points) on 16 vCPUs (AMD EPYC)."]}}